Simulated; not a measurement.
{"formula": "La6OsI10", "space_group": "P-1", "property": "refractive index and optical absorption", "method": {"name": "r²SCAN+rVV10 by independent particles, moved to HSE06's gap, without excitons, local fields, phonons or spin–orbit coupling", "program": "dft", "known_error": "In our tests on 54 crystals with direct gaps over 1.2 eV, it missed the refractive index measured below the gap by 3% on average, while Abbe numbers were about a quarter too high, and absorption near the edge was often only half the measured."}, "notes": ["If p, d or f levels of Os and I form a band edge, spin–orbit coupling mixes them, which can brighten a weak or forbidden transition, though not one that parity forbids, and can shrink the spread between polarisations. r²SCAN+rVV10 misplaces the f levels of La, so the transitions from or to them are unreliable.", "The onsets share the error of HSE06's gap. In our tests on 13 compounds of Ru, Rh or Os without moments, to which it gave under 2.3 eV, HSE06's gap was always wider than the measured one, by 0.35 eV on average."], "caution": "Some of these results are doubtful; see the notes after them.", "values": {"refractive_index_at_long_wavelengths": 2.61, "electronic_permittivity": 6.83, "refractive_index_at_589_nm": 2.23, "refractive_index_at_589_nm_by_polarisation": {"at 15° from c": 2.05, "at 17° from a": 2.18, "at 33° from b": 2.48}, "birefringence_at_long_wavelengths": 0.203, "birefringence_at_589_nm": 0.426, "abbe_number": null, "onset_of_direct_absorption_at_1_per_μm_eV": 0.8, "onset_above_band_gap_eV": 0.09, "onset_of_direct_absorption_at_10_per_μm_eV": 2.01, "direct_absorption_at_589_nm_per_μm": 10, "efficiency_of_an_ideal_solar_cell_0.5_μm_thick_by_direct_absorption_percent": 20.7}, "structure": {"cell": {"a": 8.058, "b": 9.845, "c": 10.115, "alpha": 108.56, "beta": 97.67, "gamma": 105.92}, "sites": [["La", "2i", 0.0271, 0.7239, 0.9186], ["La", "2i", 0.1196, 0.0418, 0.7468], ["La", "2i", 0.3732, 0.144, 0.1804], ["Os", "1a", 0, 0, 0], ["I", "2i", 0.0895, 0.3731, 0.8164], ["I", "2i", 0.1929, 0.7235, 0.6373], ["I", "2i", 0.2763, 0.087, 0.4637], ["I", "2i", 0.368, 0.4765, 0.2796], ["I", "2i", 0.4488, 0.8134, 0.091]], "relaxed_in": "r²SCAN+rVV10", "starting_structure": "a measured one from the Crystallography Open Database"}, "ground_state": {"method": "r²SCAN+rVV10", "program": "dft", "energy_above_hull_meV_per_atom": 0, "magnetic_order": "none"}, "notes_on_the_results": {"notes": ["Every transition is moved up by 0.39 eV, which makes the least direct gap 0.78 eV, as in HSE06. The band gap in HSE06 is 0.71 eV, and without phonons nothing is absorbed between the two.", "The transition across r²SCAN+rVV10's least direct gap, at Γ, is forbidden or nearly so: its Kane energy 2|p|²/m is under 0.01 eV. The first transition at that point whose mean Kane energy is 1 eV or more lies 2.47 eV higher.", "Some polarisation reaches 1 per μm at 0.78 eV, and at 1.25 eV all of them do, a spread of 0.46 eV. The first polarisation lies along b and the last at 36° from b, 35° apart. In between, the strongest absorption falls back to 1.5 per μm, at 1.12 eV.", "Up to 8 eV, the mean ε₂, smoothed by 0.1 eV, has 7 peaks, of which the lowest in energy and the most prominent are 1.8 at 0.9 eV, 3.1 at 1.4 eV, 4.7 at 3.4 eV and 7.7 at 4.6 eV.", "Light of 589 nm lies above the direct gap, so the index there is the real part of a complex one, which we haven't tested and which can change fast with the wavelength. The mean index rises by 0.2094 from 656 to 486 nm, for an Abbe number of 5.9, which doesn't count, since the crystal absorbs at or near those wavelengths.", "Sunlight (AM1.5G) offers 60.3 mA/cm² above the band gap of 0.71 eV, of which a film 500 nm thick on a mirror, with no reflection at its front, absorbs 52.4 by direct transitions. With only the radiative loss of a perfect absorber with that gap, a film's efficiency would be 20.7%.", "Where absorption is strong near so narrow a direct gap, a small error in that gap changes the index greatly, even at long wavelengths. So the index, the permittivity and any birefringence may be far off.", "The remaining notes are on the crystal's structure and ground state.", "In r²SCAN+rVV10, a gap as narrow as this crystal's is often half the real one, or less."]}, "run_times": {"this_property": ["HSE06 single point with band energies (17 atoms, 12 k-points, bands at 8 k-points): 53 s on 32 vCPUs (AMD EPYC).", "HSE06 single point (17 atoms, 12 k-points): 4.4 min on 32 vCPUs (AMD EPYC).", "r²SCAN+rVV10 single point with independent-particle optics, 2 runs (17 atoms, 48 k-points): 68 s (1 k-point for the optics, 101 empty bands) and 39 min (195 empty bands, k·p interpolation between the k-points) on 16 vCPUs (AMD EPYC).", "Together these used 13 vCPU-hours."]}}